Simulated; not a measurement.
{"formula": "VFe4AlSi2", "space_group": "R-3m", "property": "surface energy and band edges", "of": {"face": "(0 0 0 1)", "terminations": ["half a plane of Fe, with Al at 0.83 Å beneath it as cut", "half a plane of Fe, with Si at 0.75 Å beneath it as cut"]}, "method": {"name": "r²SCAN on a slab, with HSE06 for the band edges that are marked so", "program": "dft", "known_error": "In our tests on ten faces, ionisation energies were on average 0.4 eV off in HSE06 and 0.8 in r²SCAN, and up to 1.1 and 1.7 too low (MgO), and seven faces' affinities 0.3 and 0.4 eV off on average, and up to 0.9 and 1.2; the surface energy is untested."}, "notes": ["The slab has no spin, so any moment that Fe would take up at the face is left out.", "The band edges given are the crystal's own.", "The surface stress is rough: in our test on one face of a metal, it went from 0.8 to 1.9 N/m with the mesh and the thickness.", "The cut leaves half of one plane on each side, and a face that ends in a whole plane can have very different values.", "The slab's two sides differ, so its energy and stress are their means, and any pair of numbers is in the order of the terminations.", "The slab is bare and stoichiometric. A learned potential (PET-OMat) chose its cut and starting positions, from which r²SCAN relaxed it, with its middle held. A reconstruction may have been missed.", "The remaining notes are on the crystal's structure and ground state.", "In an intermetallic compound, boride, carbide or silicide of a transition metal, the gap in r²SCAN can be too wide as well as too narrow."], "caution": "Some of these results are doubtful; see the notes after them.", "structure": {"cell": {"a": 3.92, "c": 19.24}, "sites": [["V", "3a", 0, 0, 0], ["Fe", "6c", 0, 0, 0.1236], ["Fe", "6c", 0, 0, 0.3732], ["Al", "3b", 0, 0, 0.5], ["Si", "6c", 0, 0, 0.2486]], "relaxed_in": "r²SCAN", "starting_structure": "a guess, made by putting other elements into another crystal's structure, and relaxing or resizing it with learned potentials", "slab": {"atoms": 48, "thickness_A": 19.2, "surface_cell": {"a": 3.92, "b": 6.79, "gamma": 90.0}}}, "values": {"mean_surface_energy_J_per_m2": 3.11, "ionisation_energy_eV": [4.46, 4.44], "electron_affinity_eV": [3.78, 3.76], "ionisation_energy_hse06_eV": [4.62, 4.39], "electron_affinity_hse06_eV": [3.2, 2.97], "work_function_eV": [4.53, 4.51], "mean_tensile_surface_stress_averaged_over_directions_N_per_m": 2.1, "outer_atoms_move_out_from_slab_middle_A": [{"Fe": -0.36}, {"Fe": -0.25}]}, "ground_state": {"method": "r²SCAN", "program": "dft", "energy_above_hull_meV_per_atom": 0, "magnetic_order": "none"}, "notes_on_the_results": {"notes": ["The slab has no gap, because its faces have states of their own or charge passes between them. Moments or a larger reconstruction could open a gap and lower the energy.", "HSE06 was run on a mesh that is coarse for a slab with no gap, so its band edges are less sure.", "The cut breaks 22.5 Al–Si (2.76 Å), 22.5 Fe–Si (2.38 to 2.40 Å), 18.8 Fe–Al (2.41 to 2.44 Å) and 3.8 V–Fe (2.38 Å) bonds per nm², besides 22.5 Fe–Fe (2.78 to 2.81 Å) contacts, for the two new faces together.", "Another cut of this face gives 3.11 J/m², as the mean of its two sides."]}, "run_times": {"this_property": ["The learned potential PET-OMat, first guess at the structure, which DFT may not use (8 atoms): 11 s on 4 vCPUs (Intel Xeon).", "The learned potential PET-OMat, screening and relaxations of candidate slabs, 3 runs (at most 128 atoms): from 29 s (1 face) to 4.6 min (15 faces) on 16 vCPUs (AMD EPYC), summing to 6.2 min.", "r²SCAN relaxation in a fixed cell, 14 runs (cell with vacuum): from 12 s (16 atoms, 100 k-points, 4 steps) to 3.7 min (96 atoms, 30 k-points, 4 steps) on 16 vCPUs, summing to 21 min.", "r²SCAN relaxation in a fixed cell (16 atoms, 36 k-points, cell with vacuum, 6 steps): 14 s on 4 vCPUs (AMD EPYC).", "r²SCAN single point, 19 runs: from 14 s (16 atoms, 240 k-points) to 3.7 min (48 atoms, 112 k-points, cell with vacuum) on 16 vCPUs, summing to 32 min.", "r²SCAN single point, 10 runs: from 9 s (16 atoms, 36 k-points, cell with vacuum) to 53 s (16 atoms, 196 k-points, cell with vacuum) on 4 vCPUs, summing to 4.8 min.", "HSE06 single point with band energies (8 atoms, 196 k-points, bands at 1 k-point): 12 s on 16 vCPUs (Intel Xeon).", "r²SCAN single point with band energies, 2 runs (8 atoms, bands at 1 k-point): 3 s (196 k-points) and 4 s (256 k-points) on 4 vCPUs (AMD EPYC).", "r²SCAN single point with band energies (96 atoms, 56 k-points, bands at 20 k-points, cell with vacuum): 7.8 min on 16 vCPUs (Intel Xeon).", "HSE06 single point, 5 runs (cell with vacuum): from 24 s (16 atoms, 36 k-points) to 10 min (64 atoms, 9 k-points) on 16 vCPUs, summing to 23 min.", "Together these used 24 vCPU-hours.", "These runs were for 5 cuts of its faces together."]}}